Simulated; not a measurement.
{"film": "amorphous InGaZnO₄ of low density (5.53 g/cm³)", "defect": "one added H", "method": "Plane-wave PAW DFT in VASP 6.6.1, with the potentials In_d, Ga_d_GW, Zn, O and H, at 450 eV, in a periodic amorphous cell of about 72 metal atoms, made self-consistent at the one k-point (¼, ¼, ¼). Each run begins with a rough one in PBEsol, which in a charged cell gives a BRMIX warning, as it starts from neutral atoms. Every run is a single point at a structure that r²SCAN relaxed in our DFT code, in a cell that a learned potential had quenched. A defect's structure is a minimum from a search about one site. It needn't be the lowest there, nor its charge the stable one. The cell has one defect for about 100 O, and a uniform background cancels any charge. Its O are matched to the perfect film's by the least movement, which also names any vacant site, and a distance from the defect is from the nearest of that site and its H. The O K edge is the absorption of X-rays by one O's 1s electron, in the dipole approximation, as the mean of three polarisations. The cell is made self-consistent, without spin, with a whole 1s electron or half of one taken from that O and from the cell, in the meta-GGA r²SCAN or LAK. With that density held, the empty levels are found at four special k-points. A line's energy is its level, plus the cost in total energy of the whole hole in the same functional, plus one constant for each method, which puts crystalline ZnO's highest peak at 537.6 eV, the median of seven published spectra, which span 1.1 eV. Lines are Gaussians, 1 eV wide at half height, and there are no vibrations or excitations of a second electron. Everything is for 528 to 548 eV. The edge is where the cross-section first reaches 0.25 Mb, the mean energy is weighted by it, and a peak is a maximum that stands out by 3% of the highest. An initial-state shift is the depth of r²SCAN's 1s level with no hole, less the mean in the perfect cell. For that, the levels of the half of the atoms that lie furthest from the defect are aligned with the perfect cell's. The O is the hydroxyl's, or at a vacancy the one within 4 Å whose level the vacancy changes most, up or down. It's compared with the O at the same site of the perfect film. A film's spectrum would be the mean over all its O. The initial-state shifts aren't corrected for the charged defect's periodic images or background. In, Ga and Zn count as bonded to O within 2.65, 2.35 and 2.5 Å, and to H within 2.45, 2.2 and 2.25, and H to O within 1.3.", "film's_making": "The film is modelled by 8 cubic, periodic and stoichiometric cells of 168 atoms, with no surface and no hydrogen of their own. A learned potential cooled each from a melt, at 10 K/ps from 1,900 to 700 K, in a swollen box that it then released, which left it less dense, with wider voids. r²SCAN relaxed the cells to zero pressure, though a cube keeps a shear stress of about 1 GPa, and aged them: it put a vacancy (neutral, and +2) or a proton at each O, or a hydride beside each metal atom, relaxed, undid that and relaxed again, and kept any form that was over 0.04 eV lower with no O–O or metal–metal bond. A wider search can still find lower ones. A sputtered or ALD film isn't made so, and its structure may differ.", "known_errors": "At three sites in r²SCAN with a whole hole, a 3×3×3 mesh in place of the four k-points changed the cross-section by 1% on average, and moved the edge and peaks by at most 0.1 eV, though a faint peak can come or go. No larger cell was tried, and no second code has repeated a spectrum.", "lab_check": "Six measured peaks of crystalline β-Ga₂O₃, In₂O₃ and Mg(OH)₂ were compared with our nearest ones. On the scale that we had fixed beforehand, from the highest peaks of ZnO and MgO, r²SCAN's with a whole hole were 1.0 eV off on average, or 30% of the peaks' spacing, which misses our bar of 15%. That matched different peaks of MgO, so after seeing the spectra we set the scale here on ZnO alone. On it the miss is 0.5 eV (15%) with a whole hole in either functional, which is no fresh test. Half a hole does as well on the oxides, but gives no separate first peak in the hydroxide. The heights weren't checked, and we found no measured spectrum of a film like these or of a defect.", "series": "O K edges: added H atoms in amorphous InGaZnO₄ of low density (5.53 g/cm³)", "cell": {"name": "cell 5, site 101", "atoms_with_no_defect": "In24 Ga24 Zn24 O96", "side_Å": 13.09, "film's_density_g/cm³": 5.53}, "charge": "+1", "hydrogen_is": "a hydroxyl", "atoms_within_4_Å_of_the_defect_or_described_below,_by_their_numbers_in_this_cell,_xyz_in_Å": "H 168: 0.00 0.00 0.00; O 112: 0.42 0.82 0.33; O 147: -1.13 -1.56 -0.62; Zn 52: -1.40 1.41 1.26; Zn 51: -1.62 -0.08 -1.73; Zn 62: 0.98 0.09 2.21; Ga 36: 0.68 2.06 -1.11; O 141: -0.91 -0.04 2.52; In 14: 0.65 -2.56 -0.51; O 111: 1.07 -1.91 1.62; O 104: -0.22 1.13 -2.50; O 77: -2.59 1.09 -0.30; O 101: 2.01 -1.72 -1.91; O 158: 2.46 1.48 -1.62; O 97: -0.86 3.19 -0.82; In 16: -0.92 -2.10 2.79; Ga 46: 2.74 -0.07 -2.49; O 73: 2.58 0.80 2.82; O 110: 1.59 3.64 -0.42; O 166: -1.08 3.21 2.13", "about_this_form": ["A wider search in r²SCAN has since found a lower form at this site and charge."], "O": "atom 112", "is": "a hydroxyl's O", "neighbours_(and_how_many_O_each_metal_has)": "Ga at 1.92 Å (5 O), Zn at 2.09 Å (4 O), Zn at 2.13 Å (4 O); H at 0.979 Å", "from_the_defect_Å": 0.98, "in_the_perfect_film": "Ga at 1.83 Å (5 O), Zn at 1.96 Å (4 O), Zn at 2.03 Å (4 O), Zn at 2.23 Å (4 O)", "moved_from_there_Å": 0.18, "initial-state_shift_in_r²SCAN_eV": 1.08, "of_which_the_change_from_the_perfect_film_eV": 1.56, "absorption_in_the_perfect_film": {"cross-section_in_Mb_at_every_0.5_eV_from_528_eV": {"r²SCAN, whole hole": "0.00 0.00 0.00 0.00 0.00 0.01 0.03 0.09 0.18 0.28 0.39 0.51 0.59 0.69 0.91 1.08 1.07 1.04 1.09 1.15 1.12 1.08 0.95 0.73 0.56 0.46 0.41 0.37 0.35 0.31 0.27 0.26 0.28 0.28 0.28 0.30 0.32 0.31 0.34 0.36 0.34", "r²SCAN, half a hole": "0.00 0.00 0.00 0.00 0.01 0.03 0.08 0.13 0.19 0.26 0.36 0.44 0.48 0.59 0.77 0.91 0.96 0.96 1.07 1.26 1.48 1.54 1.35 1.08 0.84 0.68 0.61 0.56 0.49 0.40 0.36 0.36 0.35 0.34 0.35 0.37 0.37 0.39 0.41 0.38 0.38", "LAK, whole hole": "0.00 0.00 0.00 0.00 0.00 0.01 0.05 0.11 0.20 0.29 0.41 0.53 0.58 0.70 0.92 1.02 0.97 0.97 1.08 1.16 1.10 1.03 0.89 0.68 0.52 0.44 0.39 0.35 0.33 0.30 0.27 0.26 0.28 0.29 0.29 0.30 0.31 0.31 0.34 0.35 0.33"}, "peaks_in_eV_(and_Mb)": {"r²SCAN, whole hole": "535.7 (1.09), 537.5 (1.15)", "r²SCAN, half a hole": "538.3 (1.55)", "LAK, whole hole": "535.4 (1.02), 537.5 (1.16)"}, "edge_eV": {"r²SCAN, whole hole": 532.36, "r²SCAN, half a hole": 532.41, "LAK, whole hole": 532.27}, "mean_energy_eV": {"r²SCAN, whole hole": 538.59, "r²SCAN, half a hole": 539.02, "LAK, whole hole": 538.55}}, "absorption_with_the_defect": {"cross-section_in_Mb_at_every_0.5_eV_from_528_eV": {"r²SCAN, whole hole": "0.00 0.00 0.00 0.00 0.00 0.00 0.00 0.00 0.00 0.02 0.06 0.12 0.23 0.43 0.67 0.79 0.88 1.19 1.52 1.38 1.15 1.23 1.39 1.37 1.05 0.78 0.62 0.49 0.43 0.40 0.40 0.40 0.39 0.35 0.31 0.28 0.27 0.27 0.25 0.26 0.28", "r²SCAN, half a hole": "0.00 0.00 0.00 0.00 0.00 0.00 0.00 0.00 0.01 0.03 0.06 0.10 0.15 0.24 0.36 0.44 0.53 0.78 1.12 1.14 1.09 1.15 1.38 1.79 1.90 1.53 1.07 0.82 0.66 0.59 0.58 0.58 0.52 0.46 0.42 0.38 0.35 0.32 0.32 0.33 0.34", "LAK, whole hole": "0.00 0.00 0.00 0.00 0.00 0.00 0.00 0.00 0.00 0.02 0.07 0.12 0.23 0.43 0.66 0.80 0.90 1.18 1.46 1.34 1.11 1.15 1.32 1.41 1.10 0.78 0.61 0.49 0.42 0.39 0.39 0.38 0.38 0.35 0.31 0.29 0.27 0.27 0.25 0.25 0.27"}, "peaks_in_eV_(and_Mb)": {"r²SCAN, whole hole": "537.1 (1.54), 539.2 (1.43)", "r²SCAN, half a hole": "537.2 (1.17), 539.8 (1.92)", "LAK, whole hole": "537.1 (1.47), 539.4 (1.42)"}, "edge_eV": {"r²SCAN, whole hole": 534.07, "r²SCAN, half a hole": 534.55, "LAK, whole hole": 534.06}, "mean_energy_eV": {"r²SCAN, whole hole": 539.32, "r²SCAN, half a hole": 540.18, "LAK, whole hole": 539.32}}, "change_from_the_perfect_film_eV": {"edge": {"r²SCAN, whole hole": 1.7, "r²SCAN, half a hole": 2.14, "LAK, whole hole": 1.79}, "mean energy": {"r²SCAN, whole hole": 0.73, "r²SCAN, half a hole": 1.16, "LAK, whole hole": 0.77}}, "run_times": ["r²SCAN ground state, with core levels and field gradients, in VASP, 2 runs (168 to 169 atoms): 516 to 653 s each on 16 vCPUs (Intel Xeon).", "r²SCAN single point with a core hole, and its absorption at that density, in VASP, 2 runs (168 to 169 atoms): 2,176 to 2,509 s each on 16 vCPUs (AMD EPYC).", "r²SCAN single point with half a core hole, and its absorption at that density, in VASP, 2 runs (168 to 169 atoms): 1,540 to 2,505 s each on 16 vCPUs (AMD EPYC, Intel Xeon).", "LAK single point with a core hole, and its absorption at that density, in VASP, 2 runs (168 to 169 atoms): 2,501 to 2,929 s each on 16 vCPUs (AMD EPYC).", "LAK ground state, with core levels and field gradients, in VASP, 2 runs (168 to 169 atoms): 580 to 874 s each on 16 vCPUs (AMD EPYC, Intel Xeon)."]}